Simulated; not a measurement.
{"material": "amorphous SiO₂/largely crystalline HfO₂ with an oxide layer of 50% Ba and 50% Dy", "family": "dipole layers between amorphous silica and largely crystalline hafnia", "design": {"dopant": "Dy", "codopant": "Ba", "share": 50}, "added_cations_1e14_per_cm2": {"Ba": 3.63, "Dy": 3.63}, "method": "Learned potentials made this structure. NEP89 quenched the two films, and PET-MAD relaxed them, and then, with every mass set to 25 u, melted the middle of the stack at 5000 K, held it at 3200 K for 4.5 ps, cooled it to 1400 K in 9 ps and then to 100 K, and relaxed it. r²SCAN in our DFT code at 500 eV (PAW, Γ point, dipole correction) then relaxed it for up to 12 steps, towards 0.12 eV/Å. Atoms tagged 0 stayed where the potentials put them, and those tagged 2 moved as one body. The undoped stacks' and crystalline oxides' values were calculated beforehand in our DFT code, with the same PAW files. A threshold shift is the vacuum step of a blank, which is the same stack with a layer of HfO₂, less this stack's. The learned potential is poor for open 4f shells, so it melted Y in place of Dy, and only the DFT relaxation tells the two apart. There Dy is trivalent, with its 4f electrons held in the core, so their levels are left out of the gap.", "check_against_measurements": "This method missed its check: for six elements, differences between mean shifts were 0.32 V off, where 0.25 was allowed and predicting no change gives 0.44. That supports a large change's direction, and not its size. The other quantities are unchecked. No measured shift was compared for Ba. Measured with Dy alone, in other stacks: about −0.25 V from a 1 nm cap, of which an unknown share reached the interface (Van Elshocht et al., Journal of Vacuum Science and Technology B 27, 209, 2009).", "limits": "There is no silicon channel, gate metal or fixed charge, and the layer was put at the interface by hand. The potentials have no explicit long-range electrostatics. PET-MAD's energies favour large dipoles more than r²SCAN's do, so it probably exaggerates differences between layers. The slab's free faces can set its gap. The melt's height is fixed by an assumed volume for each oxide, which the added thickness mostly repeats.", "note": "This is one small glass. Its step scatters from glass to glass by 0.6 to 1.2 V, depending on the layer, so only the mean of many is a prediction. A state's shares are as our DFT code divides it among the atoms, and another division would give other shares.", "caution": "Some of these results are doubtful; see the notes after them.", "zero_of_the_shifts": "The blank only adds HfO₂ to HfO₂, which should shift nothing, yet its vacuum step lies 0.26 ± 0.05 V from that of the stack with no layer, for an unknown cause. So the zero of these shifts is unsure by about that much, and those from the blank were mostly more negative than the measured ones.", "threshold_shift_of_all_cells_V": {"mean": -0.98, "standard_error": 0.08, "cells": 128, "mean_from_the_stack_with_no_layer": -0.715}, "r2SCAN": {"vacuum_step_hafnia_less_silica_eV": -1.526, "slab_gap_eV": 3.47, "highest_filled_state_shares": {"Si": 0.04, "O": 0.94, "Hf": 0.0, "Ba": 0.01, "Dy": 0.02}, "lowest_empty_state_shares": {"Si": 0.0, "O": 0.52, "Hf": 0.25, "Ba": 0.22, "Dy": 0.01}, "threshold_shift_V": 0.122, "largest_force_left_eV_per_angstrom": 0.079, "dopants": {"Ba": {"effective_coordination_number": 4.81, "oxygen_bond_angstrom": 2.684, "share_of_its_oxygens_on_Si": 0.74, "share_of_its_oxygens_on_Hf": 0.26}, "Dy": {"effective_coordination_number": 5.38, "oxygen_bond_angstrom": 2.256, "share_of_its_oxygens_on_Si": 0.67, "share_of_its_oxygens_on_Hf": 0.43}}, "Si_O_Si_bridges": 40, "oxygens_on_one_Si": 16, "O_O_bonds": 0}, "structure_from_the_learned_potentials": {"cell_angstrom": [10.5, 10.5, 29.0], "elements": "Si O Si O O Si Si O Si O O O O Si O Si O O O O Si O Si O O Si Si Si O O O O Si O O Si O O O Si O O O Si O Si O O O O O O O Si Si O O O O O O O Si Si Si O Si O O Si O O O Hf O O O Hf Hf O Hf O O O O O O O O O O Hf O O O Hf O O O Hf O O O O O Hf O O O Hf O Hf O Hf Hf O Hf O O O O O Hf Hf O Hf Hf O O O Hf O Hf Hf O O Hf O O O Hf O Hf Hf O Ba O O O Ba O Dy O Dy O Ba Dy Dy O O Ba O", "tags": "000011000110111111111010000111101010110101001101010011001110000000001100122111212212122122211111112122112221221221221211122211112212211221222111111111111111111111", "positions_angstrom": [[4.75, 7.036, 8.405], [2.42, 5.132, 5.659], [0.911, 1.338, 5.924], [9.968, 1.146, 5.155], [10.031, 4.897, 11.862], [7.252, 5.497, 9.058], [4.015, 5.354, 6.037], [6.361, 6.863, 8.615], [9.177, 10.267, 5.588], [10.214, 8.115, 9.534], [6.219, 2.772, 12.026], [8.077, 5.046, 7.758], [3.568, 3.948, 12.944], [3.454, 0.858, 10.202], [6.668, 4.117, 9.654], [0.816, 7.722, 15.584], [2.226, 4.21, 10.43], [9.932, 8.088, 16.332], [4.358, 0.837, 8.858], [2.226, 8.67, 9.192], [1.397, 4.65, 9.135], [4.184, 5.686, 7.646], [3.202, 8.478, 10.485], [8.884, 2.545, 7.87], [4.571, 6.675, 5.249], [6.017, 2.934, 6.012], [1.333, 4.062, 6.253], [6.976, 2.835, 10.64], [2.543, 7.779, 11.75], [0.423, 2.314, 11.508], [1.854, 0.796, 9.99], [9.097, 10.41, 7.228], [10.019, 3.539, 10.963], [2.568, 8.235, 5.268], [3.765, 2.188, 11.068], [8.727, 3.839, 6.897], [3.837, 9.334, 18.087], [6.802, 1.398, 9.696], [7.56, 3.459, 5.807], [8.739, 5.916, 11.725], [10.188, 4.301, 6.26], [3.824, 9.942, 10.947], [1.618, 2.688, 5.418], [0.97, 7.788, 8.621], [1.404, 6.217, 8.787], [0.474, 0.824, 10.836], [4.386, 8.223, 7.345], [8.563, 2.892, 10.89], [6.209, 0.022, 7.264], [9.782, 0.707, 9.657], [0.701, 8.116, 7.086], [10.209, 9.089, 5.068], [10.412, 4.078, 9.48], [3.547, 3.843, 11.318], [6.171, 10.5, 5.634], [0.667, 1.459, 7.524], [8.212, 6.162, 10.193], [4.628, 4.934, 10.885], [4.378, 7.533, 9.884], [5.818, 1.536, 5.173], [7.659, 10.104, 5.058], [1.819, 3.884, 7.774], [4.148, 8.184, 5.722], [5.887, 1.155, 8.374], [1.2, 8.951, 5.782], [4.926, 4.071, 5.62], [9.696, 1.158, 8.114], [5.078, 9.391, 5.133], [7.609, 5.223, 12.602], [5.886, 8.079, 14.816], [1.77, 10.483, 5.794], [5.759, 2.565, 7.583], [4.056, 7.788, 20.085], [4.241, 2.515, 23.518], [0.241, 9.518, 21.929], [8.972, 5.805, 18.093], [1.299, 9.526, 18.358], [5.29, 9.442, 19.701], [6.907, 7.764, 22.415], [2.1, 7.598, 16.588], [4.244, 6.013, 23.517], [3.098, 0.765, 23.939], [9.215, 10.019, 18.066], [5.54, 7.763, 23.887], [3.84, 6.158, 18.252], [0.243, 6.017, 21.929], [5.492, 9.517, 21.931], [9.364, 7.855, 19.734], [0.288, 4.264, 23.884], [8.017, 2.514, 22.126], [8.02, 6.015, 22.124], [2.556, 4.37, 18.466], [6.583, 0.768, 20.349], [1.318, 7.769, 20.296], [4.1, 4.113, 19.752], [4.943, 5.406, 16.445], [6.638, 4.325, 20.29], [1.374, 0.787, 20.237], [8.348, 4.265, 23.937], [10.341, 6.058, 19.797], [5.489, 2.516, 21.931], [3.099, 7.766, 23.939], [4.174, 0.934, 19.535], [1.332, 9.067, 14.691], [0.238, 2.514, 21.926], [9.493, 2.514, 23.514], [3.097, 4.265, 23.942], [7.138, 7.804, 15.832], [5.539, 4.264, 23.887], [9.496, 9.514, 23.517], [9.311, 0.844, 20.216], [9.492, 6.014, 23.514], [0.291, 0.766, 23.886], [7.928, 4.199, 18.67], [1.656, 4.265, 22.413], [2.769, 9.516, 22.127], [2.54, 0.641, 18.401], [5.492, 6.014, 21.93], [6.557, 7.693, 20.073], [6.655, 9.748, 18.273], [1.367, 4.208, 20.288], [8.35, 0.767, 23.942], [4.243, 9.515, 23.516], [6.906, 0.765, 22.416], [6.316, 5.499, 17.982], [2.523, 7.728, 18.651], [10.413, 9.581, 19.836], [5.895, 4.594, 14.96], [2.766, 2.516, 22.128], [2.77, 6.014, 22.127], [5.327, 2.539, 19.891], [5.539, 0.766, 23.888], [1.656, 0.764, 22.412], [5.275, 6.094, 19.782], [3.583, 4.009, 16.784], [8.018, 9.515, 22.133], [1.658, 7.765, 22.413], [0.566, 6.646, 14.429], [8.349, 7.762, 23.941], [0.29, 7.766, 23.885], [6.905, 4.265, 22.413], [9.333, 4.249, 20.12], [7.884, 0.863, 18.774], [0.089, 2.542, 19.828], [5.298, 9.609, 14.837], [4.885, 2.084, 13.981], [2.56, 0.669, 16.412], [4.615, 7.212, 15.552], [1.559, 2.52, 18.307], [10.496, 0.304, 15.993], [6.09, 7.442, 13.371], [8.148, 8.009, 17.796], [0.184, 10.174, 11.902], [5.461, 5.392, 12.8], [6.588, 2.508, 18.326], [8.618, 5.898, 14.861], [0.687, 8.141, 12.62], [3.407, 9.24, 15.797], [1.276, 5.955, 18.407], [9.158, 7.361, 12.296], [8.155, 8.948, 10.251], [9.142, 2.522, 18.197]]}, "structure_after_r2SCAN": {"cell_angstrom": [10.5, 10.5, 29.0], "elements": "Si O Si O O Si Si O Si O O O O Si O Si O O O O Si O Si O O Si Si Si O O O O Si O O Si O O O Si O O O Si O Si O O O O O O O Si Si O O O O O O O Si Si Si O Si O O Si O O O Hf O O O Hf Hf O Hf O O O O O O O O O O Hf O O O Hf O O O Hf O O O O O Hf O O O Hf O Hf O Hf Hf O Hf O O O O O Hf Hf O Hf Hf O O O Hf O Hf Hf O O Hf O O O Hf O Hf Hf O Ba O O O Ba O Dy O Dy O Ba Dy Dy O O Ba O", "tags": "000011000110111111111010000111101010110101001101010011001110000000001100122111212212122122211111112122112221221221221211122211112212211221222111111111111111111111", "positions_angstrom": [[4.75, 7.036, 8.405], [2.42, 5.132, 5.659], [0.911, 1.338, 5.924], [9.968, 1.146, 5.155], [9.816, 4.944, 11.922], [7.222, 5.465, 9.039], [4.015, 5.354, 6.037], [6.361, 6.863, 8.615], [9.177, 10.267, 5.588], [10.311, 8.116, 9.676], [6.204, 2.595, 11.99], [8.077, 5.046, 7.758], [3.51, 4.224, 12.812], [3.43, 0.926, 10.215], [6.68, 4.072, 9.642], [0.469, 8.187, 15.312], [2.185, 4.296, 10.406], [9.561, 8.641, 15.976], [4.364, 0.868, 8.891], [2.251, 8.673, 9.146], [1.351, 4.667, 9.106], [4.184, 5.686, 7.646], [3.202, 8.523, 10.463], [8.884, 2.545, 7.87], [4.571, 6.675, 5.249], [6.017, 2.934, 6.012], [1.333, 4.062, 6.253], [6.963, 2.783, 10.628], [2.546, 7.762, 11.704], [0.386, 2.396, 11.546], [1.825, 0.88, 9.997], [9.097, 10.41, 7.228], [9.949, 3.606, 10.99], [2.568, 8.235, 5.268], [3.72, 2.288, 11.043], [8.727, 3.839, 6.897], [3.355, 9.961, 17.743], [6.849, 1.362, 9.655], [7.56, 3.459, 5.807], [8.544, 5.982, 11.692], [10.188, 4.301, 6.26], [3.748, 9.998, 10.956], [1.618, 2.688, 5.418], [0.97, 7.788, 8.621], [1.372, 6.218, 8.712], [0.439, 0.912, 10.828], [4.386, 8.223, 7.345], [8.538, 2.879, 10.928], [6.209, 0.022, 7.264], [9.761, 0.746, 9.658], [0.701, 8.116, 7.086], [10.209, 9.089, 5.068], [10.368, 4.13, 9.511], [3.547, 3.948, 11.215], [6.171, 10.5, 5.634], [0.667, 1.459, 7.524], [8.208, 6.164, 10.116], [4.634, 5.006, 10.715], [4.422, 7.606, 9.885], [5.818, 1.536, 5.173], [7.659, 10.104, 5.058], [1.819, 3.884, 7.774], [4.148, 8.184, 5.722], [5.887, 1.155, 8.374], [1.2, 8.951, 5.782], [4.926, 4.071, 5.62], [9.696, 1.158, 8.114], [5.078, 9.391, 5.133], [7.273, 5.45, 12.496], [5.504, 8.66, 14.434], [1.77, 10.483, 5.794], [5.759, 2.565, 7.583], [3.529, 8.447, 19.776], [3.654, 3.164, 23.17], [-0.346, 10.167, 21.582], [8.445, 6.462, 17.758], [0.807, 10.136, 18.019], [4.778, 10.093, 19.342], [6.32, 8.413, 22.067], [1.745, 8.159, 16.32], [3.656, 6.662, 23.169], [2.511, 1.414, 23.592], [8.741, 10.704, 17.637], [4.953, 8.412, 23.54], [3.329, 6.79, 17.942], [-0.344, 6.666, 21.582], [4.904, 10.166, 21.583], [8.836, 8.527, 19.378], [-0.299, 4.913, 23.536], [7.43, 3.163, 21.778], [7.432, 6.664, 21.776], [2.027, 5.012, 18.119], [6.042, 1.414, 19.982], [0.762, 8.41, 19.967], [3.548, 4.73, 19.412], [4.443, 6.031, 16.137], [6.084, 4.962, 19.95], [0.821, 1.432, 19.875], [7.76, 4.914, 23.59], [9.8, 6.71, 19.448], [4.901, 3.165, 21.583], [2.512, 8.414, 23.591], [3.637, 1.592, 19.134], [1.022, 9.431, 14.33], [-0.349, 3.162, 21.579], [8.905, 3.162, 23.166], [2.509, 4.914, 23.594], [6.716, 8.439, 15.499], [4.951, 4.913, 23.539], [8.908, 10.163, 23.17], [8.761, 1.479, 19.854], [8.905, 6.662, 23.167], [-0.296, 1.415, 23.539], [7.395, 4.856, 18.345], [1.069, 4.914, 22.066], [2.182, 10.165, 21.78], [1.999, 1.274, 18.01], [4.904, 6.663, 21.582], [6.02, 8.344, 19.742], [6.166, 10.377, 17.926], [0.805, 4.856, 19.935], [7.762, 1.416, 23.594], [3.656, 10.164, 23.168], [6.319, 1.414, 22.068], [5.793, 6.155, 17.672], [2.022, 8.374, 18.36], [9.895, 10.242, 19.47], [5.536, 5.195, 14.774], [2.179, 3.165, 21.781], [2.183, 6.663, 21.78], [4.791, 3.175, 19.532], [4.952, 1.415, 23.541], [1.068, 1.413, 22.064], [4.75, 6.741, 19.451], [3.075, 4.642, 16.458], [7.431, 10.164, 21.786], [1.07, 8.414, 22.065], [0.283, 6.97, 14.297], [7.762, 8.411, 23.593], [-0.297, 8.415, 23.538], [6.318, 4.914, 22.065], [8.78, 4.906, 19.792], [7.382, 1.512, 18.399], [-0.447, 3.194, 19.466], [4.9, 10.18, 14.463], [4.81, 2.482, 14.0], [2.049, 1.216, 16.029], [4.207, 7.786, 15.113], [1.043, 3.158, 17.959], [10.056, 0.767, 15.323], [5.838, 7.996, 13.019], [7.691, 8.698, 17.44], [0.109, 10.268, 11.878], [5.128, 5.929, 12.596], [6.059, 3.155, 17.961], [8.221, 6.449, 14.737], [0.544, 8.182, 12.334], [2.993, 9.801, 15.46], [0.747, 6.605, 18.075], [8.955, 7.454, 12.201], [8.068, 8.962, 10.094], [8.617, 3.2, 17.867]]}, "notes_on_the_results": {"known_limit": "Where our DFT code holds a lanthanide's 4f shell in the core, it uses pslibrary's PAW files with an added f projector. That projector was set by agreement with VASP, so a repeat in VASP isn't wholly independent. "}, "run_times": ["melt and quench of 2 cells with the learned potential PET-MAD, 64 runs (162 atoms): 2,044 to 5,319 s each on 4 vCPUs (AMD EPYC, Intel Xeon).", "r²SCAN relaxation in our DFT code, 128 runs (162 atoms): 120 to 1,355 s each on 16 vCPUs (AMD EPYC, Intel Xeon).", "HSE06 single point in our DFT code, 4 runs (162 atoms): 487 to 841 s each on 16 vCPUs (AMD EPYC)."]}